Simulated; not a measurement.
{"formula": "ErScO2Te", "space_group": "P2_1/m", "property": "refractive index and optical absorption", "method": {"name": "r²SCAN by independent particles, moved to HSE06's gap, without excitons, local fields, phonons or spin–orbit coupling", "program": "our DFT code", "known_error": "We have no test with 4f electrons held in the core, and in our tests on 54 other crystals with direct gaps over 1.2 eV, it missed the refractive index measured below the gap by 3% on average."}, "notes": ["If p, d or f levels of Te form a band edge, spin–orbit coupling mixes them, which can brighten a weak or forbidden transition, though not one that parity forbids, and can shrink the spread between polarisations. The 4f electrons of Er are held in the core, so every transition from or to them is missing, and the real crystal can absorb light below these onsets.", "The onsets share the error of HSE06's gap. In our tests on six semiconductors with 4f electrons in the core, HSE06's gap was narrower than the measured one, mostly an edge of absorption, by 0.35 eV on average and by up to 0.6.", "The remaining notes are on the crystal's structure and ground state.", "Er is calculated as trivalent, with its 4f electrons held in the core, so their moment and levels are left out. Its PAW file is pslibrary's, regenerated with an added f projector that was set by agreement with VASP.", "The gap in r²SCAN is typically 20 to 30% too narrow, by our tests.", "The ground state's values with spin–orbit coupling are our DFT code's without it, plus the changes that VASP finds in r²SCAN, since our DFT code can't add it with our PAW files that hold 4f electrons in the core."], "caution": "Some of these results are doubtful; see the notes after them.", "values": {"refractive_index_at_long_wavelengths": 2.45, "electronic_permittivity": 5.98, "refractive_index_at_589_nm": 2.59, "refractive_index_at_589_nm_by_polarisation": {"perpendicular to the bc plane": 2.51, "along b": 2.55, "along c": 2.72}, "birefringence_at_long_wavelengths": 0.156, "birefringence_at_589_nm": 0.207, "abbe_number": null, "onset_of_direct_absorption_at_1_per_μm_eV": 3.19, "onset_above_band_gap_eV": 1.1, "onset_of_direct_absorption_at_10_per_μm_eV": 3.82, "direct_absorption_at_589_nm_per_μm": 0, "efficiency_of_an_ideal_solar_cell_0.5_μm_thick_by_direct_absorption_percent": 2.0}, "structure": {"cell": {"a": 6.579, "b": 3.959, "c": 7.397, "beta": 107.83}, "sites": [["Er", "2e", 0.1739, 0.25, 0.4258], ["Sc", "2e", 0.1451, 0.25, 0.9134], ["O", "2e", 0.9812, 0.25, 0.6286], ["O", "2e", 0.9838, 0.25, 0.1122], ["Te", "2e", 0.542, 0.25, 0.2479]], "relaxed_in": "r²SCAN", "starting_structure": "a calculated one from the Alexandria database"}, "ground_state": {"method": "r²SCAN", "program": "our DFT code", "energy_above_hull_meV_per_atom": 0, "magnetic_order_without_4f_moments": "none"}, "notes_on_the_results": {"notes": ["Every transition is moved up by 0.64 eV, which makes the least direct gap 2.97 eV, as in HSE06. The band gap in HSE06 is 2.09 eV, and without phonons nothing is absorbed between the two.", "The transition across r²SCAN's least direct gap, at Γ, is weak: its Kane energy 2|p|²/m is 0.10 eV, as a mean over polarisations. The first transition at that point whose mean Kane energy is 1 eV or more lies 0.92 eV higher.", "Some polarisation reaches 1 per μm at 3.13 eV, and at 3.50 eV all of them do, a spread of 0.37 eV. The first polarisation lies nearly perpendicular to the bc plane and the last along c, 86° apart.", "Up to 10 eV, the mean ε₂, smoothed by 0.1 eV, has peaks of 8.4 at 4.2 eV, 7.1 at 6.7 eV and 5.7 at 8.9 eV.", "The mean index rises by 0.1282 from 656 to 486 nm, for an Abbe number of 12.4, which doesn't count, since with phonons the crystal would absorb some of that light across its indirect gap.", "Sunlight (AM1.5G) offers 12.7 mA/cm² above the band gap of 2.09 eV, of which a film 500 nm thick on a mirror, with no reflection at its front, absorbs 1.2 by direct transitions. With only the radiative loss of a perfect absorber with that gap, a film's efficiency would be 2.0%. With so indirect a gap a real film also absorbs with a phonon's help, as silicon does, and could be far more efficient.", "Spin–orbit coupling, which is left out, narrows the least direct gap by an estimated 0.09 eV, and may move the onsets by as much."]}, "run_times": {"this_property": ["Our DFT code, HSE06 single point with band energies (10 atoms, 50 k-points, bands at 6 k-points): 89 s on 16 vCPUs (Intel Xeon).", "Our DFT code, r²SCAN single point with independent-particle optics (10 atoms, 96 k-points, 48-point k-mesh for the optics, 107 bands, k·p interpolation between the k-points): 74 s on 4 vCPUs (Intel Xeon).", "Our DFT code, r²SCAN single point with independent-particle optics (10 atoms, 96 k-points, 1 k-point for the optics, 37 empty bands): 21 s on 4 vCPUs (Intel Xeon).", "Together these used 30 vCPU-minutes."]}}